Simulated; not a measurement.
{"formula": "CaSnIrO6", "space_group": "P-31c", "property": "altermagnetism and spin splitting", "method": {"name": "r²SCAN", "program": "dft", "known_error": "Its classing of a given order agreed with a second analysis for all 137 antiferromagnets in our tests, so it is as sure as the calculated order and structure."}, "notes": ["These values belong to the calculated collinear order, which may well not be the real one, and another order would have others.", "The values leave out spin–orbit coupling.", "The remaining notes are on the crystal's structure and ground state.", "The magnetic orders were compared without spin–orbit coupling, which is strong on Ir, and can change which is lowest.", "r²SCAN can choose the wrong magnetic order, or give one to a crystal that really has none."], "caution": "The crystal's structure or ground state is in some doubt; see the notes after the results.", "structure": {"cell": {"a": 5.291, "c": 9.866}, "sites": [["Ca", "2b", 0, 0, 0], ["Sn", "2c", "1/3", "2/3", 0.25], ["Ir", "2d", "2/3", "1/3", 0.25], ["O", "12i", 0.0196, 0.3752, 0.6412]], "relaxed_in": "r²SCAN", "starting_structure": "a calculated one from the Alexandria database"}, "values": {"is_altermagnet": false, "largest_spin_moment_within_a_sphere_μB": 1.1}, "ground_state": {"method": "r²SCAN", "program": "dft", "energy_above_hull_meV_per_atom": 42, "magnetic_order": "antiferromagnetic", "kind_of_order_is_decided_in_this_method": false}, "notes_on_the_results": {"notes": ["In the calculated order, spins are opposed in 2/3 of the Ir–Ir pairs at 5.29 Å and in 2/3 at 5.80 Å. The real crystal's pattern can be another.", "It isn't an altermagnet, since a translation takes one spin's atoms to the other's, which makes the two spins' bands the same at every k-point. None of the orders that were searched is one.", "The remaining notes are on the crystal's structure and ground state.", "The magnetic order is undecided, since the states that were compared may fill their orbitals differently.", "Without a U, the gap in r²SCAN of a compound with moments on an open d shell can be several times too narrow."]}}